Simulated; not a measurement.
{"formula": "Ti2NbN", "space_group": "R-3m", "property": "plasma frequency and Fermi velocity", "method": {"name": "r²SCAN", "program": "The DFT code and BoltzTraP2 26.3.1", "known_error": "In our tests on 28 metals, its plasma frequencies missed the measured ones by 13% in the median and were mostly too high, most of all in the magnets Fe and FeSn, at 1.7 and 2.6 times the measured."}, "notes": ["BoltzTraP2 interpolated the bands from 438 irreducible k-points. The sums over the Fermi surface are at 300 K, without spin–orbit coupling. The plasma frequency is Drude's, unscreened. All electrons are taken to have one mean free path λ, which isn't calculated. Correlations that make electrons heavier are left out."], "structure": {"cell": {"a": 2.961, "c": 21.903}, "sites": [["Ti", "6c", 0, 0, 0.2206], ["Nb", "3a", 0, 0, 0], ["N", "3b", 0, 0, 0.5]], "relaxed_in": "r²SCAN", "starting_structure": "a calculated one from the Alexandria database"}, "values": {"plasma_frequency_eV": 4.25, "rms_fermi_velocity_1e5_m_per_s": 3.68, "resistivity_times_mean_free_path_1e-16_ohm_m2": 10.7, "lowest_plasma_frequency_eV": 3.63, "highest_plasma_frequency_eV": 4.52, "resistivity_times_mean_free_path_along_best_axis_1e-16_ohm_m2": 9.69, "resistivity_times_mean_free_path_along_worst_axis_1e-16_ohm_m2": 13.4}, "ground_state": {"method": "r²SCAN", "program": "dft", "energy_above_hull_meV_per_atom": 67, "magnetic_order": "none"}, "notes_on_the_results": {"notes": ["The plasma frequency is 4.52 eV in the ab plane and 3.63 along c, with a root mean square of 4.25. On their own k-mesh, these sums have 0.71 states per eV and atom at the Fermi level.", "The resistivity times λ is 9.69 × 10⁻¹⁶ Ω m² in the ab plane and 13.4 along c, with a harmonic mean of 10.7."]}, "run_times": {"this_property": ["r²SCAN single point with band energies, 3 runs (4 atoms, 1,024 k-points): from 7 s (bands at 169 k-points) to 10 s (bands at 320 k-points) on 4 vCPUs (AMD EPYC), summing to 26 s.", "BoltzTraP2, band interpolation and Boltzmann transport, 2 runs (4 atoms, 4 bands): 5 s (169 irreducible k-points) and 5 s (438 irreducible k-points) on 4 vCPUs (Intel Xeon).", "Together these used 2.4 vCPU-minutes."]}}